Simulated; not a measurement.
{"formula": "C15H14O5S", "space_group": "P-1", "property": "relaxed structure and formation energy", "method": {"name": "r²SCAN+rVV10", "program": "dft", "known_error": "On molecular and organic crystals with hydrogen in our tests, none with a Hubbard U, it put 14 formation energies 0.1 eV per atom below their measured enthalpies, and made volumes 5% too small, on average. Its competing phases and elements may have used any of our builds. Put on one zero, their energies agreed within 0.13 meV per atom in nine of ten, but about one magnetic run in fifty ended in another state."}, "notes": ["The hull is built from a list of measured and predicted phases of these elements, in the same method. Most of those were relaxed by a learned potential and then loosely by DFT, which in a few left the potential's cell as it was.", "The formation energy leaves out zero-point energy, which matters with so much hydrogen.", "The cohesive energy is relative to free atoms, and not to free molecules.", "An organic compound can lie far above the hull and still keep, since its bonds change only over high barriers.", "The groups are judged by their atoms' distances, and leave out bonds to metals.", "A label such as C1 counts that element's sites, in the structure's order.", "The formation energy is relative to graphite, H₂ molecules, O₂ molecules and orthorhombic S₈.", "Our list of phases has no other structure of this formula, so none was compared.", "In a crystal of molecules, the gap in r²SCAN+rVV10 was typically 35 to 45% narrower than by G₀W₀ in our tests."], "caution": "Some of these results are doubtful; see the notes after them.", "values": {"formation_energy_eV_per_atom": -0.248, "energy_above_hull_meV_per_atom": 246, "cohesive_energy_eV_per_atom": 4.98, "band_gap_eV": 2.72, "gap_is_direct": false, "least_direct_gap_eV": 2.74, "density_g_per_cm3": 1.52, "volume_Å3_per_atom": 9.56, "magnetic_order": "none", "covalent_groups_of_non_metals_per_formula_unit": {"C15H14O5S": 1}, "dimensions_of_bonding": 0, "is_polar": false, "nearest_neighbours_Å": {"C–H": 1.08, "C–O": 1.22, "C–C": 1.38, "O–S": 1.43}, "neighbours": {"C1 and C8": "3 C at 1.39 to 1.49 Å", "C2, C3, C4, C9, C10, C11 and C12": "1 H at 1.08 Å and 2 C at 1.38 to 1.40 Å (C–C–C 119 to 121°)", "C5": "3 H at 1.09 Å and 1 C at 1.49 Å", "C6": "1 H at 1.11 Å, 1 O at 1.22 Å and 1 C at 1.47 Å (O–C–C 124°)", "C7": "2 C at 1.39 Å (122° apart) and 1 S at 1.74 Å", "C13 and C15": "1 O at 1.34 to 1.39 Å and 2 C at 1.38 to 1.41 Å", "C14": "3 H at 1.09 Å and 1 O at 1.43 Å", "H1, H2, H3, H4, H5, H6, H7, H8, H9, H10, H11, H12, H13 and H14": "1 C at 1.08 to 1.11 Å", "O1": "1 C at 1.22 Å", "O2 and O4": "1 S at 1.43 to 1.44 Å", "O3": "2 C at 1.34 and 1.43 Å (116° apart)", "O5": "1 C at 1.39 Å and 1 S at 1.63 Å (C–O–S 117°)", "S": "3 O (1 at 1.43, 1 at 1.44 and 1 at 1.63 Å, the nearest two 120° apart) and 1 C at 1.74 Å"}, "lowest_mixture_of_other_formulas": [{"formula": "H2O", "space_group": "R-3", "share_of_atoms": 0.429, "formation_energy_eV_per_atom": -1.067, "structure_is_from": "the Materials Project"}, {"formula": "C", "share_of_atoms": 0.4}, {"formula": "CH4", "space_group": "I-43m", "share_of_atoms": 0.143, "formation_energy_eV_per_atom": -0.258, "structure_is_from": "the Materials Project"}, {"formula": "S", "share_of_atoms": 0.029}], "energy_above_that_mixture_meV_per_atom": 246}, "structure": {"cell": {"a": 7.682, "b": 8.653, "c": 11.069, "alpha": 98.67, "beta": 103.93, "gamma": 105.7}, "sites": [["C", "2i", 0.0188, 0.2969, 0.0953], ["C", "2i", 0.0407, 0.5838, 0.7123], ["C", "2i", 0.0658, 0.3428, 0.2286], ["C", "2i", 0.1403, 0.675, 0.9784], ["C", "2i", 0.1384, 0.2209, 0.0339], ["C", "2i", 0.1733, 0.0146, 0.3798], ["C", "2i", 0.1979, 0.5569, 0.7884], ["C", "2i", 0.2552, 0.9174, 0.461], ["C", "2i", 0.2502, 0.603, 0.9214], ["C", "2i", 0.2961, 0.7804, 0.4067], ["C", "2i", 0.2934, 0.9673, 0.5934], ["C", "2i", 0.3727, 0.6909, 0.4857], ["C", "2i", 0.3724, 0.879, 0.6739], ["C", "2i", 0.3483, 0.0391, 0.8577], ["C", "2i", 0.4082, 0.739, 0.6167], ["H", "2i", 0.0027, 0.5484, 0.6091], ["H", "2i", 0.0677, 0.1679, 0.9324], ["H", "2i", 0.1448, 0.1206, 0.4317], ["H", "2i", 0.178, 0.7109, 0.0819], ["H", "2i", 0.1877, 0.3201, 0.2861], ["H", "2i", 0.1721, 0.1261, 0.0811], ["H", "2i", 0.2669, 0.7451, 0.3041], ["H", "2i", 0.2732, 0.3146, 0.0452], ["H", "2i", 0.1949, 0.0044, 0.8171], ["H", "2i", 0.2639, 0.0768, 0.6322], ["H", "2i", 0.3739, 0.5828, 0.9789], ["H", "2i", 0.404, 0.5823, 0.4474], ["H", "2i", 0.3831, 0.0424, 0.9593], ["H", "2i", 0.4171, 0.1597, 0.8428], ["O", "2i", 0.1372, 0.9846, 0.2637], ["O", "2i", 0.2331, 0.383, 0.5879], ["O", "2i", 0.4169, 0.9161, 0.802], ["O", "2i", 0.4687, 0.4231, 0.7977], ["O", "2i", 0.4866, 0.6497, 0.6961], ["S", "2i", 0.3427, 0.4824, 0.7133]], "relaxed_in": "r²SCAN+rVV10", "before_relaxation": {"source": "a measured one from the Crystallography Open Database", "space_group": "P-1", "cell": {"a": 7.787, "b": 8.75, "c": 11.083, "alpha": 95.96, "beta": 99.93, "gamma": 102.64}, "sites": [["C", "2i", 0.0255, 0.2961, 0.0899], ["C", "2i", 0.0451, 0.5856, 0.7258], ["C", "2i", 0.0681, 0.3474, 0.2158], ["C", "2i", 0.1334, 0.6867, 0.976], ["C", "2i", 0.1491, 0.2225, 0.0269], ["C", "2i", 0.163, 0.013, 0.3696], ["C", "2i", 0.2029, 0.5696, 0.7946], ["C", "2i", 0.2458, 0.913, 0.4504], ["C", "2i", 0.2483, 0.6201, 0.9199], ["C", "2i", 0.2711, 0.7693, 0.4001], ["C", "2i", 0.2981, 0.9652, 0.5761], ["C", "2i", 0.3475, 0.6788, 0.4763], ["C", "2i", 0.3738, 0.8742, 0.6536], ["C", "2i", 0.3856, 0.0491, 0.8352], ["C", "2i", 0.3955, 0.7294, 0.6013], ["H", "2i", 0.0154, 0.5516, 0.6409], ["H", "2i", 0.0859, 0.1687, 0.9463], ["H", "2i", 0.152, 0.1099, 0.4064], ["H", "2i", 0.1638, 0.7212, 0.0609], ["H", "2i", 0.1753, 0.3364, 0.2618], ["H", "2i", 0.1907, 0.148, 0.0753], ["H", "2i", 0.2365, 0.7351, 0.3152], ["H", "2i", 0.2499, 0.3035, 0.0188], ["H", "2i", 0.258, 0.0367, 0.8143], ["H", "2i", 0.2822, 0.0624, 0.6085], ["H", "2i", 0.3556, 0.6093, 0.966], ["H", "2i", 0.3667, 0.5832, 0.4435], ["H", "2i", 0.4231, 0.0596, 0.9235], ["H", "2i", 0.4451, 0.1422, 0.8062], ["O", "2i", 0.1095, 0.9774, 0.2604], ["O", "2i", 0.2513, 0.3876, 0.6099], ["O", "2i", 0.4314, 0.9132, 0.7779], ["O", "2i", 0.4731, 0.4355, 0.8055], ["O", "2i", 0.4755, 0.6388, 0.6814], ["S", "2i", 0.3492, 0.4886, 0.7201]]}}, "measured": ["Measured at 294 K: a = 7.787 Å, b = 8.750 Å, c = 11.083 Å, α = 95.96°, β = 99.93° and γ = 102.64° (Chen and Yu, Acta Crystallographica E, 2006; COD 2211268). The relaxed volume is 6.8% smaller. In the measured cell, the relaxed fractional coordinates put the farthest atom 0.56 Å from its measured place."], "notes_on_the_results": {"notes": ["DFT reaches this structure both by itself and after a learned potential has taken the relaxation's first steps. No distortion of lower symmetry was looked for, except any that an order of spins or orbitals brings, so the crystal may be unstable against one.", "The crystal's relaxation moved far from the starting structure.", "Its volume ends 7% smaller than in the measured structure from which it began. The calculation leaves out thermal and zero-point expansion.", "The strongest bonds, judged by their lengths, form separate C₁₅H₁₄O₅S groups, and the shortest contact between those is H–H at 2.17 Å. Between atoms other than H it is C–C at 3.29 Å.", "No moments survive from a start with parallel spins.", "The band gap is indirect, from the zone-boundary point k = (−0.5, 0.5, 0.5) to the zone-boundary point k = (0.5, −0.5, 0). The least direct gap lies at the zone-boundary point k = (0.5, −0.5, 0). Here k is in the reciprocal axes of the conventional cell."]}, "run_times": {"relaxation_and_ground_state": ["The learned potential PET-MAD, first guess at the structure, which DFT may not use (70 atoms): 95 s on 4 vCPUs (AMD EPYC).", "r²SCAN+rVV10 single point, 2 runs (70 atoms, 18 k-points, spin-polarised): 13 to 50 s each on 16 vCPUs.", "r²SCAN+rVV10 relaxation, 5 runs (70 atoms): from 9 s (18 k-points, 2 steps) to 44 s (60 k-points, 2 steps) on 16 vCPUs, summing to 2.1 min.", "r²SCAN+rVV10 single point with band energies, 2 runs (70 atoms, 18 k-points): 46 s (bands at 60 k-points) and 66 s (bands at 78 k-points) on 16 vCPUs (Intel Xeon).", "Together these used 87 vCPU-minutes."]}}